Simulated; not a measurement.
{"formula": "Ba2TiVO6", "space_group": "I4/mmm", "property": "surface energy and band edges", "of": {"face": "(1 1 0)", "terminations": ["Ba2O2, with TiVO4 at 2.00 Å beneath it as cut", "TiVO4, with Ba2O2 at 2.00 Å beneath it as cut"]}, "method": {"name": "r²SCAN+U (U = 1.4 eV on Ti and 1 eV on V) on a slab, with HSE06 for the band edges that are marked so", "program": "dft", "known_error": "Magnets with a gap are untested, and on ten faces of other crystals ionisation energies were on average 0.8 eV too low in r²SCAN and 0.4 eV off in HSE06, and up to 1.7 and 1.1 too low. No slab in those tests had a U."}, "notes": ["The slab was started in the crystal's magnetic order, and no other was tried at the face.", "The band edges are the crystal's own, and leave out the face's states in the gap, which either side may hold.", "The moments are sizes, for each element's outermost atoms, however deep those lie. Each is within a sphere whose radius is about 0.4 of its atom's shortest bond, so a change in that bond at the face changes the value by that alone.", "The cut breaks 25.4 Ba–O (2.81 to 2.84 Å), 3.2 Ti–O (1.97 Å) and 3.2 V–O (2.04 Å) bonds per nm², for the two new faces together.", "The slab's two sides differ, so its energy and stress are their means, and any pair of numbers is in the order of the terminations.", "The slab is bare and stoichiometric. A learned potential (PET-OMat) chose its cut and starting positions, from which r²SCAN+U relaxed it, with its middle held. A reconstruction may have been missed.", "The remaining notes are on the crystal's structure and ground state.", "r²SCAN+U can choose the wrong magnetic order, or give one to a crystal that really has none.", "A U can give moments to a compound with one d electron that really has none, as it does the metal SrVO₃, and VO₂, whose ions really pair."], "caution": "Some of these results are doubtful; see the notes after them.", "values": {"mean_surface_energy_J_per_m2": 1.0, "ionisation_energy_eV": [2.16, 5.8], "electron_affinity_eV": [1.45, 5.09], "ionisation_energy_hse06_eV": [3.07, 6.9], "electron_affinity_hse06_eV": [1.04, 4.87], "filled_surface_states_above_valence_top_eV": 0.49, "mean_tensile_surface_stress_averaged_over_directions_N_per_m": -0.1, "outer_atoms_move_out_from_slab_middle_A": [{"O": {"least": -0.2, "greatest": -0.03}, "Ba": -0.15}, {"Ti": -0.12, "V": -0.12, "O": {"least": -0.02, "greatest": 0.09}}], "moment_within_spheres_of_topmost_atoms_μB": [{"V": 0.76}, {"V": 0.7}], "their_moment_within_spheres_in_the_crystal_μB": [{"V": 0.78}, {"V": 0.78}]}, "structure": {"cell": {"a": 5.67, "c": 7.851}, "sites": [["Ba", "4d", 0, 0.5, 0.25], ["Ti", "2a", 0, 0, 0], ["V", "2b", 0, 0, 0.5], ["O", "4e", 0, 0, 0.263], ["O", "8h", 0.2454, 0.2454, 0]], "relaxed_in": "r²SCAN+U (U = 1.4 eV on Ti and 1 eV on V)", "starting_structure": "a calculated one from the Alexandria database", "slab": {"atoms": 60, "thickness_A": 24.1, "surface_cell": {"a": 5.61, "b": 5.61, "gamma": 88.8}}}, "ground_state": {"method": "r²SCAN+U", "program": "dft", "energy_above_hull_meV_per_atom": 46, "magnetic_order": "antiferromagnetic"}, "notes_on_the_results": {"notes": ["In HSE06 the crystal and the slab may have their open shells in different states, so its band edges are less sure.", "The surface stress isn't converged with thickness: a thinner slab gives 0.3 N/m.", "In the slab's middle, the orbitals that have a U started from the crystal's own filling. Near its faces they went on from a thinner slab's, which had started from that too. The free atoms were slightly shaken. Some or all of the outer V ions ended in another filling than the crystal's. The outer ions' other fillings weren't searched, and one may lie lower.", "The remaining notes are on the crystal's structure and ground state.", "The lowest calculated mixture of competing phases rests on the fitted energy of V, with which that metal's compounds are usually off by 0.1 eV for each of its atoms, and seldom by over 0.3. Alloys and other metal-rich compounds of V are left out in r²SCAN+U, and one of them might lower the mixture."]}, "run_times": {"this_property": ["The learned potential PET-OMat, first guess at the structure, which DFT may not use (20 atoms): 9 s on 4 vCPUs (AMD EPYC).", "The learned potential PET-OMat, screening and relaxations of candidate slabs, 4 runs: from 32 s (at most 96 atoms, 1 face) to 6.5 min (at most 200 atoms, 5 faces) on 16 vCPUs, summing to 11 min.", "r²SCAN+U relaxation in a fixed cell, 11 runs (spin-polarised): from 1.8 min (20 atoms, 5×5×5 k-mesh, 7 steps) to 23 min (100 atoms, 9 k-points, cell with vacuum, 14 steps) on 16 vCPUs, summing to 82 min.", "r²SCAN+U single point, 13 runs (spin-polarised): from 8 s (20 atoms, 5×5×5 k-mesh) to 8.2 min (60 atoms, 60 k-points, cell with vacuum) on 16 vCPUs (Intel Xeon), summing to 39 min.", "r²SCAN+U single point with band energies, 3 runs (spin-polarised, cell with vacuum): from 3.5 min (60 atoms, 25 k-points, bands at 38 k-points) to 11 min (100 atoms, 12 k-points, bands at 17 k-points) on 16 vCPUs (Intel Xeon), summing to 23 min.", "r²SCAN+U single point with band energies, 2 runs (20 atoms, bands at 1 k-point, spin-polarised): 27 s (32 k-points) and 40 s (72 k-points) on 4 vCPUs (Intel Xeon).", "HSE06 single point with band energies (20 atoms, 32 k-points, bands at 2 k-points, spin-polarised): 46 s on 16 vCPUs (AMD EPYC).", "HSE06 single point (40 atoms, 9 k-points, spin-polarised, cell with vacuum): 55 min on 16 vCPUs (Intel Xeon).", "Together these used 56 vCPU-hours.", "These runs were for 4 cuts of its faces together."]}}